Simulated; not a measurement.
{"formula": "CuGeO3", "space_group": "R-3", "property": "surface energy and band edges", "of": {"face": "(1 0 -1 1)", "termination": "Cu, with 2 O at 0.58 Å beneath it as cut"}, "method": {"name": "r²SCAN on a slab, with HSE06 for the band edges that are marked so", "program": "dft", "known_error": "Magnets with a gap are untested, and on ten faces of other crystals ionisation energies were on average 0.8 eV too low in r²SCAN and 0.4 eV off in HSE06, and up to 1.7 and 1.1 too low."}, "notes": ["The slab was started in the crystal's magnetic order, and no other was tried at the face.", "The band edges are the crystal's own, and leave out the face's states in the gap.", "The moments are sizes, for each element's outermost atoms, however deep those lie. Each is within a sphere whose radius is about 0.4 of its atom's shortest bond, so a change in that bond at the face changes the value by that alone.", "The cut breaks 8.0 Cu–O (1.91 to 1.93 Å) bonds per nm², for the two new faces together.", "The slab's atoms weren't shaken in DFT, so any distortion that orders the orbitals at the face may have been missed. In our tests with a U on six faces whose ions have a choice of orbitals, shaking lowered two surface energies, by 12 and 23%.", "The slab is bare and stoichiometric. A learned potential (PET-OMat) chose its cut and starting positions, from which r²SCAN relaxed it, with its middle held. A reconstruction may have been missed.", "The remaining notes are on the crystal's structure and ground state.", "r²SCAN can choose the wrong magnetic order, or give one to a crystal that really has none."], "caution": "Some of these results are doubtful; see the notes after them.", "structure": {"cell": {"a": 14.896, "c": 7.981}, "sites": [["Cu", "18f", 0.0098, 0.4101, 0.4479], ["Ge", "18f", 0.0412, 0.8207, 0.5356], ["O", "18f", 0.0104, 0.7073, 0.4226], ["O", "18f", 0.0469, 0.5474, 0.3734], ["O", "18f", 0.0732, 0.1826, 0.4002]], "relaxed_in": "r²SCAN", "starting_structure": "a calculated one from the Materials Cloud three-dimensional crystals database, as copied in the data set Massive Atomic Diversity", "slab": {"atoms": 180, "thickness_A": 20.4, "surface_cell": {"a": 10.11, "b": 14.9, "gamma": 90.0}}}, "values": {"surface_energy_J_per_m2": 0.63, "ionisation_energy_eV": 6.64, "electron_affinity_eV": 4.88, "ionisation_energy_hse06_eV": 7.75, "electron_affinity_hse06_eV": 3.44, "gap_at_face_eV": 1.2, "empty_surface_states_below_conduction_bottom_eV": 0.56, "tensile_surface_stress_averaged_over_directions_N_per_m": 0.3, "outer_atoms_move_out_from_slab_middle_A": {"Cu": -0.69}, "moment_within_spheres_of_topmost_atoms_μB": {"Cu": 0.53}, "their_moment_within_spheres_in_the_crystal_μB": {"Cu": 0.65}}, "ground_state": {"method": "r²SCAN", "program": "dft", "energy_above_hull_meV_per_atom": 53, "magnetic_order": "antiferromagnetic"}, "notes_on_the_results": {"notes": ["Relaxing moves Cu atoms by up to 1.5 Å, so the values are of a face that has rearranged, and may no longer end as it was cut.", "Another cut of this face, which the learned potential puts about as low or lower, wasn't calculated to the end or failed a check.", "The remaining notes are on the crystal's structure and ground state.", "Another structure of this formula, a measured one (COD 1539510) in space group Pmma, lies 17 meV per atom below the crystal.", "Without a U, the gap in r²SCAN of a compound with moments on an open d shell can be several times too narrow."]}, "run_times": {"this_property": ["The learned potential PET-OMat, first guess at the structure, which DFT may not use (60 atoms): 12 s on 4 vCPUs (AMD EPYC).", "The learned potential PET-OMat, screening and relaxations of candidate slabs, 6 runs: from 8 s (at most 96 atoms) to 23 min (at most 196 atoms, 9 faces) on 16 vCPUs (AMD EPYC), summing to 31 min.", "r²SCAN relaxation in a fixed cell, 10 runs (spin-polarised, cell with vacuum): from 5.5 min (120 atoms, 4 k-points, 7 steps) to 15 min (180 atoms, 9 k-points, 7 steps) on 16 vCPUs (AMD EPYC), summing to 95 min.", "r²SCAN relaxation in a fixed cell (180 atoms, 12 k-points, spin-polarised, cell with vacuum, 4 steps): 6.1 min on 32 vCPUs (AMD EPYC).", "r²SCAN single point, 17 runs (spin-polarised): from 36 s (60 atoms, 16 k-points) to 12 min (180 atoms, 4 k-points, cell with vacuum) on 16 vCPUs, summing to 64 min.", "r²SCAN single point (180 atoms, 24 k-points, spin-polarised, cell with vacuum): 18 min on 32 vCPUs (Intel Xeon).", "r²SCAN single point with band energies (180 atoms, 24 k-points, bands at 14 k-points, spin-polarised, cell with vacuum): 29 min on 32 vCPUs (Intel Xeon).", "r²SCAN single point with band energies, 5 runs (spin-polarised): from 17 s (60 atoms, 2×2×2 k-mesh, bands at 1 k-point) to 13 min (180 atoms, 9 k-points, bands at 14 k-points, cell with vacuum) on 16 vCPUs (AMD EPYC), summing to 44 min.", "HSE06 single point (60 atoms, 2×2×2 k-mesh, spin-polarised): 41 s on 32 vCPUs (AMD EPYC).", "HSE06 single point, 2 runs (120 atoms, 2 k-points, spin-polarised, cell with vacuum): 5.9 to 6.1 h each on 32 vCPUs (Intel Xeon).", "HSE06 single point, with its SCF unconverged, 3 runs (120 atoms, 4 k-points, spin-polarised, cell with vacuum): 1.7 to 4.4 h each on 32 vCPUs (Intel Xeon), summing to 8.4 h.", "HSE06 single point, out of memory (120 atoms, 4 k-points, spin-polarised, cell with vacuum): 78 s on 16 vCPUs (AMD EPYC).", "Together these used 743 vCPU-hours.", "These runs were for 5 cuts of its faces together."]}}